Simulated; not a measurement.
{"formula": "Ca4SiN4", "space_group": "P-1", "property": "band gap", "method": {"name": "HSE06, without phonons or spin–orbit coupling, but for the values that name the coupling", "program": "dft", "known_error": "In our tests on 150 semiconductors to which it gave 1 to 4 eV, HSE06 missed the measured gap by 0.3 eV on average, and was up to about 1 eV too narrow in ionic ones."}, "notes": ["HSE06's band edges were sought on its k-mesh, at points where the ground state's bands lie at or near their edges, and where its own levels pointed to a narrower gap. So a place that symmetry doesn't fix is usually taken from those bands, and is only rough.", "Coordinates of k are in the reciprocal axes of the conventional cell."], "structure": {"cell": {"a": 5.852, "b": 6.066, "c": 8.232, "alpha": 73.91, "beta": 82.59, "gamma": 68.07}, "sites": [["Ca", "2i", 0.2181, 0.4426, 0.3502], ["Ca", "2i", 0.2301, 0.9552, 0.1208], ["Ca", "2i", 0.2706, 0.7888, 0.5423], ["Ca", "2i", 0.2738, 0.4941, 0.9393], ["Si", "2i", 0.2627, 0.1552, 0.7448], ["N", "2i", 0.0312, 0.2851, 0.893], ["N", "2i", 0.08, 0.1835, 0.5802], ["N", "2i", 0.447, 0.3426, 0.6844], ["N", "2i", 0.4513, 0.8418, 0.8366]], "relaxed_in": "r²SCAN", "starting_structure": "a calculated one from the Open Quantum Materials Database"}, "values": {"band_gap_eV": 2.69, "gap_type": "indirect", "valence_top_at": "near k = (0.39, 0.5, −0.21)", "conduction_bottom_at": "Γ", "least_direct_gap_eV": 2.77, "least_direct_gap_at": "Γ", "band_gap_with_spin_orbit_eV": 2.69}, "ground_state": {"method": "r²SCAN", "program": "dft", "energy_above_hull_meV_per_atom": 20, "band_gap_eV": 2.05, "magnetic_order": "none"}, "notes_on_the_results": {"notes": ["Spin–orbit coupling doesn't change the gap in r²SCAN on this structure, and so is taken not to change HSE06's.", "The remaining notes are on the crystal's structure and ground state.", "The crystal lies 20 meV per atom above another structure of this formula, a measured one (COD 4334785) in space group P2_1/c."]}, "run_times": {"this_property": ["HSE06 single point with band energies (18 atoms, 40 k-points, bands at 8 k-points): 22 s on 16 vCPUs (AMD EPYC).", "r²SCAN+SOC single point with band energies (18 atoms, 40 k-points, with a search for the band edges over many further k-points): 21 s on 16 vCPUs (AMD EPYC).", "Together these used 11 vCPU-minutes.", "Of these, the runs added for a study of the band edges with spin–orbit coupling (methods run: r²SCAN+SOC) used 5.6 vCPU-minutes.", "A calculation may also rest on runs that weren't added for it."]}}